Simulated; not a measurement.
{"series": "Ions by the loss of OH2 from InMeₙ(OH2), in the gas", "what_changes": "the number of Me ligands, n", "about": "These values are gathered from the members' own records, and the series may have further members that aren't given here. A pair of members is compared in the methods that have both. The methods disagree on it if two put it in opposite orders, each by more than any stated margin, and it's otherwise too close to tell if one is within that margin. Signs are counted likewise. A percentage is null where the mean size is within the margin. Agreement between methods doesn't show that they're right.", "quantities": [{"quantity": "the threshold at 0 K of dissociative ionisation, in eV", "methods_and_checks": ["A threshold is the least energy that an electron has to bring for the parts at rest, with no barrier or resonance calculated, and a negative one means that the step gives out energy. Single points in PySCF, in a triple-zeta basis with diffuse functions (quadruple zeta for CCSD(T)), on ωB97X-D3(BJ) structures, with a shared spin–orbit shift and, unless the value is vertical, zero-point energy. A member may never have been made. Each ion has the lowest form that any start reached. Other isomers weren't searched for, and may lie lower. The check that follows covers only the members that are marked as within it. On 16 measured thresholds of dissociative ionisation (of halomethanes, three hydrides and three carbonyls), ωB97M-V is off by a mean of 0.25 eV (2.1%), which passes the limit of 3% that was set beforehand, as do its trends."], "members": [{"member": "e⁻ + In(OH2) → In⁺ + H2O + 2 e⁻", "ωB97M-V": 5.88, "PBE0-D3(BJ)": 5.96, "r²SCAN-D4": 6.07, "B2GP-PLYP-D3(BJ)": 5.86, "CCSD(T)": 5.86}, {"member": "e⁻ + InMe(OH2) → InMe⁺ + H2O + 2 e⁻", "ωB97M-V": 7.64, "PBE0-D3(BJ)": 7.51, "r²SCAN-D4": 7.52, "B2GP-PLYP-D3(BJ)": 7.55, "CCSD(T)": 7.64}, {"member": "e⁻ + InMe2(OH2) → InMe2⁺ + H2O + 2 e⁻", "ωB97M-V": 6.12, "PBE0-D3(BJ)": 6.08, "r²SCAN-D4": 6.22, "B2GP-PLYP-D3(BJ)": 6.06, "CCSD(T)": 6.14}, {"member": "e⁻ + InMe3(OH2) → InMe3⁺ + H2O + 2 e⁻", "ωB97M-V": 8.46, "PBE0-D3(BJ)": 8.26, "r²SCAN-D4": 8.2, "B2GP-PLYP-D3(BJ)": 8.33, "CCSD(T)": 8.48}], "agreement": {"margin": 0.05, "all methods": {"on_each_member's_sign": {"agree": 4, "disagree": 0}, "on_each_pair's_order": {"agree": 6, "disagree": 0}}, "PBE0-D3(BJ) against ωB97M-V": {"on_each_member's_sign": {"agree": 4, "disagree": 0}, "on_each_pair's_order": {"agree": 6, "disagree": 0}, "mean_difference": -0.0725, "mean_absolute_difference_as_percent_of_the_mean_size": 1.6, "mean_absolute_difference_in_changes_between_members_as_percent_of_their_mean_size": 10.0}, "r²SCAN-D4 against ωB97M-V": {"on_each_member's_sign": {"agree": 4, "disagree": 0}, "on_each_pair's_order": {"agree": 6, "disagree": 0}, "mean_difference": -0.0225, "mean_absolute_difference_as_percent_of_the_mean_size": 2.4, "mean_absolute_difference_in_changes_between_members_as_percent_of_their_mean_size": 17.0}, "B2GP-PLYP-D3(BJ) against ωB97M-V": {"on_each_member's_sign": {"agree": 4, "disagree": 0}, "on_each_pair's_order": {"agree": 6, "disagree": 0}, "mean_difference": -0.075, "mean_absolute_difference_as_percent_of_the_mean_size": 1.1, "mean_absolute_difference_in_changes_between_members_as_percent_of_their_mean_size": 3.9}, "CCSD(T) against ωB97M-V": {"on_each_member's_sign": {"agree": 4, "disagree": 0}, "on_each_pair's_order": {"agree": 6, "disagree": 0}, "mean_difference": 0.005, "mean_absolute_difference_as_percent_of_the_mean_size": 0.2, "mean_absolute_difference_in_changes_between_members_as_percent_of_their_mean_size": 1.5}}}, {"quantity": "the threshold at 0 K of dissociative attachment, with the electron on what remains, in eV", "methods_and_checks": ["A threshold is the least energy that an electron has to bring for the parts at rest, with no barrier or resonance calculated, and a negative one means that the step gives out energy. Single points in PySCF, in a triple-zeta basis with diffuse functions (quadruple zeta for CCSD(T)), on ωB97X-D3(BJ) structures, with a shared spin–orbit shift and, unless the value is vertical, zero-point energy. A member may never have been made. Each ion has the lowest form that any start reached. Other isomers weren't searched for, and may lie lower. Thresholds of attachment aren't checked against measurements."], "members": [{"member": "e⁻ + In(OH2) → In⁻ + H2O", "note": "One determinant may give only part of the spin–orbit lowering of the free In⁻, so thresholds that produce it may be too high.", "ωB97M-V": -0.12, "PBE0-D3(BJ)": -0.24, "r²SCAN-D4": -0.29, "B2GP-PLYP-D3(BJ)": -0.1, "CCSD(T)": -0.2}, {"member": "e⁻ + InMe(OH2) → InMe⁻ + H2O", "ωB97M-V": 0.13, "PBE0-D3(BJ)": 0.0, "r²SCAN-D4": -0.04, "B2GP-PLYP-D3(BJ)": 0.12, "CCSD(T)": 0.06}, {"member": "e⁻ + InMe2(OH2) → InMe2⁻ + H2O", "ωB97M-V": -0.93, "PBE0-D3(BJ)": -0.89, "r²SCAN-D4": -0.84, "B2GP-PLYP-D3(BJ)": -0.96, "CCSD(T)": -1.03}, {"member": "e⁻ + InMe3(OH2) → InMe3⁻ + H2O", "ωB97M-V": 0.19, "PBE0-D3(BJ)": 0.12, "r²SCAN-D4": 0.08, "B2GP-PLYP-D3(BJ)": 0.18, "CCSD(T)": 0.12}], "agreement": {"margin": 0.05, "all methods": {"on_each_member's_sign": {"agree": 3, "disagree": 0, "too_close_to_tell": 1}, "on_each_pair's_order": {"agree": 6, "disagree": 0}}, "PBE0-D3(BJ) against ωB97M-V": {"on_each_member's_sign": {"agree": 3, "disagree": 0, "too_close_to_tell": 1}, "on_each_pair's_order": {"agree": 6, "disagree": 0}, "mean_difference": -0.07, "mean_absolute_difference_as_percent_of_the_mean_size": 26.3, "mean_absolute_difference_in_changes_between_members_as_percent_of_their_mean_size": 15.5}, "r²SCAN-D4 against ωB97M-V": {"on_each_member's_sign": {"agree": 3, "disagree": 0, "too_close_to_tell": 1}, "on_each_pair's_order": {"agree": 6, "disagree": 0}, "mean_difference": -0.09, "mean_absolute_difference_as_percent_of_the_mean_size": 39.4, "mean_absolute_difference_in_changes_between_members_as_percent_of_their_mean_size": 23.3}, "B2GP-PLYP-D3(BJ) against ωB97M-V": {"on_each_member's_sign": {"agree": 4, "disagree": 0}, "on_each_pair's_order": {"agree": 6, "disagree": 0}, "mean_difference": -0.0075, "mean_absolute_difference_as_percent_of_the_mean_size": 5.1, "mean_absolute_difference_in_changes_between_members_as_percent_of_their_mean_size": 4.2}, "CCSD(T) against ωB97M-V": {"on_each_member's_sign": {"agree": 4, "disagree": 0}, "on_each_pair's_order": {"agree": 6, "disagree": 0}, "mean_difference": -0.08, "mean_absolute_difference_as_percent_of_the_mean_size": 23.4, "mean_absolute_difference_in_changes_between_members_as_percent_of_their_mean_size": 2.8}}}]}